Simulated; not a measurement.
{"molecule": "AlH(OtBu)", "what": "The cross section and rate for the ionisation of (tert-butoxo)hydridoaluminium by electrons, with its polarisability, in the gas", "formula": "C4H10AlO", "ligands": {"OtBu": "tert-butoxo"}, "about": "Each species is calculated as one molecule in vacuum, in its lowest form found. Molecules are chosen to fill series, and some have never been made.", "series": ["The ions of MH(OtBu), in the gas", "The ions of Al(OtBu)X, in the gas", "The ions of AlHX, in the gas"], "method": {"structure": "The lowest form found of the neutral, a doublet, from starts that the learned potential OrbMol-v2 proposed. It was relaxed in ωB97X-D3(BJ), in PySCF.", "cross_section": "The binary-encounter-Bethe (BEB) model of Kim and Rudd (Phys. Rev. A 50, 3954), a formula with no fitted constant, on the binding and kinetic energies of Hartree–Fock orbitals from PySCF 2.15.1. Those are in def2-TZVP. The level with the largest share (97%) of the orbital that ωB97X-D3(BJ)'s ion lacks is moved to ωB97M-V's vertical ionisation energy, as is any that lies above that, and the others keep Hartree–Fock's energies, which are often too deep. The rates depend strongly on those levels, so they're rougher than the peak. It's the total over all the ions that a collision gives, but leaves out excitation followed by autoionisation. Orbitals of like energies are listed together. Atoms beyond Ne have that basis uncontracted, and SBKJC core potentials, after Huo and Kim (Chem. Phys. Lett. 319, 576). Ionisation from those cores is left out.", "on_G₀W₀'s_levels": "The same sum, on ωB97X-D3(BJ)'s orbitals in that basis, with their binding energies from PySCF's G₀W₀ (density-fitted, by analytic continuation), and with no level moved. Each estimates a band of the photoelectron spectrum, without spin–orbit coupling, though beyond about 20 eV a real band often breaks up into satellites. Levels that DFT puts deeper than 40 eV only keep DFT's energies, and are marked so. A level's make-up is Löwdin's, in the free atoms' orbitals. Each spin has levels of its own, which only roughly stand for the ion's multiplets.", "dipole_and_polarisability": "ωB97M-V without its VV10 term, in PySCF, with all electrons in x2c-TZVPPall and diffuse functions. The polarisability is the electronic part alone, from the dipole in small static fields."}, "checks_against_measurements": ["On 13 measured peak cross sections of main-group molecules (etchants, CO2 and halides of Si, Ga, Ge and Sn), BEB on Hartree–Fock's levels is off by a mean of 1.54 Å² (20.6%), and it misses the limits that were set beforehand (20% in values, 50% in their differences, and 85% of those with the right sign). Its mean signed error is -9.8%, and its largest is 3.71 Å². Its differences between related molecules are 38% off, and 10 of the 11 that are clearly not zero have the right sign. On those 13, BEB on G₀W₀'s levels is off by 22.7%, and misses the limits too. On 7 more (alcohols, oxides of nitrogen and C2H2), which are too few to judge, the two are off by 12.5% and 20.6%, or 16.1% and 19.5% with a rough value for SiMe4.", "The rates, and the cross sections away from the peak, aren't checked.", "On 240 measured photoelectron bands up to 20 eV, of 50 small closed-shell molecules with no metal (matched in order), G₀W₀ is off by a mean of 0.24 eV (1.6%) and at most 1.0 eV, which passes the limit of 3% that was set beforehand. On 58 measured first bands of closed shells, many with heavy atoms, G₀W₀ is off by a mean of 0.15 eV (1.3%) and at most 0.5 eV, which passes the limit of 3% that was set beforehand. Radicals' aren't checked.", "On 16 measured polarisabilities (of hydrides, halides, three metallocenes and OsO4), ωB97M-V is off by a mean of 0.31 Å³ (3.6%), which passes the limit of 6% that was set beforehand, as do its trends. It had no case like this one, so this counts as unchecked."], "vertical_ionisation_energy_eV": {"ωB97M-V": 7.33, "PBE0-D3(BJ)": 7.49, "r²SCAN-D4": 7.48, "B2GP-PLYP-D3(BJ)": 7.39, "CCSD(T)": 7.41}, "Hartree–Fock_orbitals_[binding_eV,kinetic_eV,electrons]": [[8.2, 14.8, 1, "moved to the ionisation energy"], [11.7, 47.5, 3], [12.1, 43.1, 1], [12.2, 18.2, 1], [13.2, 21.9, 1], [13.6, 36.8, 4], [14.0, 28.5, 2], [14.5, 32.8, 1], [14.6, 28.5, 1], [15.2, 29.3, 4], [16.8, 30.9, 4], [17.5, 34.4, 2], [20.8, 42.2, 2], [25.4, 34.8, 4], [28.7, 41.2, 2], [35.9, 67.3, 2], [305.7, 435.9, 8], [558.5, 794.4, 2]], "BEB_cross_section_Å²": {"8 eV": 0.145, "10 eV": 0.575, "12 eV": 0.961, "15 eV": 2.25, "20 eV": 5.6, "30 eV": 10.5, "50 eV": 14.5, "70 eV": 15.3, "100 eV": 14.8, "200 eV": 11.7, "500 eV": 6.83, "1000 eV": 4.13}, "its_peak": {"eV": 73, "Å²": 15.3}, "BEB_rate_coefficient_for_Maxwellian_electrons_m³_per_s": {"kT = 2 eV": {"value": 6.7e-16, "with_the_methods'_highest_and_lowest_ionisation_energies": [6.1e-16, 6.7e-16]}, "kT = 3 eV": {"value": 3.9e-15, "with_the_methods'_highest_and_lowest_ionisation_energies": [3.7e-15, 3.9e-15]}, "kT = 5 eV": {"value": 2.2e-14, "with_the_methods'_highest_and_lowest_ionisation_energies": [2.1e-14, 2.2e-14]}, "kT = 10 eV": {"value": 1.1e-13, "with_the_methods'_highest_and_lowest_ionisation_energies": [1.1e-13, 1.1e-13]}}, "on_G₀W₀'s_levels": {"G₀W₀_levels_[binding_eV,kinetic_eV,electrons,make-up]": [[7.8, 17.1, 1, "40% Al 3p, 31% Al 3s"], [10.5, 51.6, 3, "55% O 2p, 29% C 2p"], [11.0, 47.0, 1, "42% O 2p, 35% C 2p"], [11.8, 19.3, 1, "49% H 1s, 20% Al 3s"], [12.5, 26.2, 1, "43% H 1s"], [12.7, 35.9, 4, "52% C 2p, 30% H 1s"], [13.3, 29.2, 2, "57% C 2p, 41% H 1s"], [13.7, 31.8, 1, "46% C 2p, 32% H 1s"], [13.8, 27.9, 1, "43% C 2p, 35% H 1s"], [14.2, 29.1, 4, "54% C 2p, 32% H 1s"], [15.6, 30.0, 4, "62% C 2p, 22% H 1s"], [16.2, 34.1, 2, "52% C 2p"], [18.7, 43.6, 2, "28% O 2p, 21% C 2s"], [22.5, 35.6, 4, "47% C 2s, 32% H 1s"], [24.9, 43.1, 2, "51% C 2s"], [30.3, 66.7, 2, "60% O 2s"], [279.7, 435.5, 8, "99% C 1s", "DFT's"], [522.3, 793.8, 2, "100% O 1s", "DFT's"]], "BEB_cross_section_Å²": {"8 eV": 0.0361, "10 eV": 0.387, "12 eV": 0.936, "15 eV": 2.7, "20 eV": 6.61, "30 eV": 12.0, "50 eV": 16.2, "70 eV": 17.0, "100 eV": 16.4, "200 eV": 12.9, "500 eV": 7.47, "1000 eV": 4.51}, "its_peak": {"eV": 71, "Å²": 17.0}, "BEB_rate_coefficient_for_Maxwellian_electrons_m³_per_s": {"kT = 2 eV": 6e-16, "kT = 3 eV": 4.1e-15, "kT = 5 eV": 2.5e-14, "kT = 10 eV": 1.2e-13}, "agreement": "Its first level, at 7.79 eV, is 6% above ωB97M-V's vertical ionisation energy. Its peak is 11% above that on Hartree–Fock's levels, and its rate at kT = 3 eV is 4% above theirs."}, "in_ωB97M-V": {"dipole_moment_D": 1.52, "mean_polarisability_Å³": 13.9}, "atoms_in_ωB97X-D3(BJ)_Å": "Al 0.000 0.000 0.000; H 0.949 -0.195 1.281; C -0.708 2.218 -2.540; C 0.435 1.201 -2.614; C 1.691 1.848 -3.202; C 0.019 -0.017 -3.444; O 0.764 0.777 -1.296; H -0.965 2.601 -3.541; H -0.417 3.070 -1.906; H -1.609 1.753 -2.108; H 1.508 2.204 -4.229; H 2.517 1.120 -3.225; H 2.003 2.703 -2.583; H -0.209 0.269 -4.483; H 0.829 -0.762 -3.457; H -0.881 -0.486 -3.012", "run_times": ["ωB97X-D3(BJ) relaxations of a neutral species, with its vibrations, and its single points in four functionals and with spin–orbit coupling, and its ions at that structure, its Hartree–Fock orbitals and its dipole in small fields, in PySCF (16 atoms): 651 s on 8 vCPUs (AMD EPYC).", "ωB97X-D3(BJ) single points of a neutral and its cation, with the neutral's Hartree–Fock orbitals and G0W0 levels, in PySCF (16 atoms): 105 s on 4 vCPUs (AMD EPYC)."]}